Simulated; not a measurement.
{"formula": "Mg5Au6Ge", "space_group": "Cmmm", "property": "optical response and colour of a metal", "method": {"name": "r²SCAN", "program": "dft", "known_error": "In our tests on 21 metals, its reflectance near 633 nm missed the measured one by 4 percentage points in the median, but by 19 to 28 in copper, TiN and AuAl₂, and in an earlier test by 38 in VN."}, "notes": ["The spectrum is that of independent particles, without local fields or spin–orbit coupling. The free electrons' damping isn't calculated, but taken as 0.1 eV. The transitions between bands are smeared by 0.1 eV, and their lifetimes, which would smooth peaks and dips, are left out.", "A reflectance is a flat surface's at normal incidence, and the colour is that of its mirror reflection in daylight. They and ε are means over polarisations. The film is free-standing and has that mean ε, and the sunlight is AM1.5G. The sphere is far smaller than the wavelength, and a value for a range is a mean over photon energy.", "r²SCAN puts the filled d bands of Au too high, so any transitions from them begin too low, in a true metal by some tenths of an eV.", "The lowest plasmon is taken as the first energy at which ε₁ rises through zero with an ε₂ under 2, or under 5 if that zero is sharp. The strongest peak of energy loss can lie far higher. Over 8 eV ε₁ often grazes zero, so the plasmon can be many eV wide, and another zero could have counted. Its energy hasn't been tested against measurement."], "values": {"unscreened_plasma_energy_of_free_electrons_eV": 6.18, "least_unscreened_plasma_energy_over_polarisations_eV": 5.8, "polarisation_of_plasmon_and_onset": "along a", "lowest_plasmon_eV": 13.86, "interband_onset_eV": null, "reflectance_percent": {"450 nm": 79, "550 nm": 78, "633 nm": 79, "650 nm": 79}, "permittivity_at_633_nm": {"ε1": -24, "ε2": 19}, "interband_ε2": {"0.5 eV": 137, "0.75 eV": 89, "1 eV": 63, "1.25 eV": 41, "1.5 eV": 31, "2 eV": 18, "3 eV": 6.5, "5 eV": 3.1}, "plasmonic_quality_−ε1/ε2_at_633_nm": 1.2, "colour_CIELAB": {"L*": 91, "a*": 1, "b*": 0, "C*": 1}, "sunlight_absorbed_by_an_opaque_piece_percent": 19, "daylight_through_a_10_nm_film_percent": 19, "width_of_hyperbolic_range_eV": 0.0, "absorption_of_a_small_sphere_in_water_um2_per_um3": {"400 to 700 nm": 10, "700 to 1350 nm": 2.1}, "mean_interband_ε2_from_800_to_2500_nm": 66}, "structure": {"cell": {"a": 4.592, "b": 13.802, "c": 6.647}, "sites": [["Mg", "2a", 0, 0, 0], ["Mg", "4i", 0, 0.3317, 0], ["Mg", "4j", 0, 0.3352, 0.5], ["Au", "4l", 0, 0.5, 0.2427], ["Au", "8n", 0, 0.169, 0.2508], ["Ge", "2d", 0, 0, 0.5]], "relaxed_in": "r²SCAN", "starting_structure": "a calculated one from the Alexandria database"}, "ground_state": {"method": "r²SCAN", "program": "dft", "energy_above_hull_meV_per_atom": 58, "magnetic_order": "none"}, "notes_on_the_results": {"notes": ["The free electrons' plasma energy is 6.18 eV (6.6 along a, 5.8 along b and 6.1 along c). The plasmon is given for light polarised along a, where the crystal conducts best. That polarisation's ε₁ first rises through zero at 8.18 eV, but with an ε₂ of 2.2 that is too damped to count as a plasmon. With such a loss a zero counts only if its width is under a fifth of its energy, and this one's width is 5.57 eV. The lowest zero that is sharp, or has little loss, is the plasmon at 13.86 eV.", "Up to 8 eV, the mean ε₂ of the transitions between bands has a local peak of 3.3 at 5.6 eV. For light polarised along a, the ε₂ of the transitions between bands is already over 1 at 0.3 eV, the lowest energy that is looked at, so no onset is given. A clear window, in which it stays under 1 just above the plasmon, is looked for only where the plasmon lies under 5 eV.", "At 633 nm, depending on the polarisation, it reflects 77% along a, 81% along b and 79% along c, a contrast of 4 points.", "Between 0.5 and 5 eV, a small sphere of it in water absorbs with its most prominent peak at 4.46 eV, where its cross-section for each volume is 177 μm² per μm³ and ε is −3.1 + 2.4i for the polarisation that absorbs most. The sphere's plasmon needs ε₁ near −3.5 and a small ε₂."]}, "run_times": {"this_property": ["r²SCAN single point with independent-particle optics (12 atoms, 320 k-points, 80-point k-mesh for the optics, 155 bands, k·p interpolation between the k-points): 2.0 min on 4 vCPUs (Intel Xeon)."]}}